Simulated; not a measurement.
{"formula": "CsAcTiS4", "space_group": "P2_1/m", "property": "Bader charges", "method": {"name": "r²SCAN+rVV10, with Bader's analysis of the density", "program": "our DFT code", "known_error": "In our tests on over 100 crystals, our DFT code's and VASP's mean charges of an element differed by 0.01 e in the median, and by about 0.3 e at most, in perchlorates, where our DFT code's match a calculation with all the electrons."}, "notes": ["A Bader charge is not an oxidation state: in a salt it's usually smaller, and in an alloy it also counts how the atoms share the space.", "Our own script averages the atoms' charges, and gives any maximum of the density on a bond between two like atoms of a non-metal or metalloid to those atoms.", "The values leave out spin–orbit coupling.", "The remaining notes are on the crystal's structure and ground state.", "The gap in r²SCAN+rVV10 is typically 20 to 30% too narrow, by our tests."], "values": {"mean_charges_e": {"Cs": 0.83, "Ac": 2.1, "Ti": 1.77, "S": -1.17}, "mean_basin_volumes_Å3": {"Cs": 39.2, "Ac": 24.7, "Ti": 9.9, "S": 34.6}}, "structure": {"cell": {"a": 6.959, "b": 6.813, "c": 9.489, "beta": 108.48}, "sites": [["Cs", "2e", 0.2168, 0.25, 0.4347], ["Ac", "2e", 0.2669, 0.25, 0.9512], ["Ti", "2e", 0.7055, 0.25, 0.8186], ["S", "2e", 0.8977, 0.25, 0.0588], ["S", "2e", 0.9064, 0.25, 0.6748], ["S", "4f", 0.5095, 0.0055, 0.2146]], "relaxed_in": "r²SCAN+rVV10", "starting_structure": "a calculated one from the Alexandria database"}, "ground_state": {"method": "r²SCAN+rVV10", "program": "our DFT code", "energy_above_hull_meV_per_atom": 0, "magnetic_order": "none"}, "run_times": {"this_property": ["Our DFT code, r²SCAN+rVV10 single point with Bader charges (14 atoms, 96 k-points): 14 s on 16 vCPUs (AMD EPYC)."]}}